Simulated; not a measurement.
{"formula": "RbRhNpSe3", "space_group": "P2_1/m", "property": "band gap", "method": {"name": "HSE06, without phonons or spin–orbit coupling", "program": "dft", "known_error": "In our tests HSE06 left no gap in two magnets that are measured to have one of about 1 eV or more."}, "notes": ["The calculation keeps the crystal's symmetry, so it could miss a gap that needs orbitals or charges to order, or atoms to pair.", "Spin–orbit coupling, which is left out, can open a gap in a partly filled 4d or 5d shell.", "The remaining notes are on the crystal's structure and ground state.", "A partly filled 5f shell has several states in r²SCAN, and a calculation can end in one that is up to 0.1 eV per atom above the lowest, with another gap and another ranking of the magnetic orders.", "The ground state's moments on neptunium are the spins alone, without the orbital moments that spin–orbit coupling brings. The real moments on neptunium, and their order, may be quite different, or they may vanish.", "r²SCAN puts the filled 5f levels of neptunium too high and the empty ones too low, which can close a gap.", "r²SCAN+rVV10 can give a metal moments that are too large, or that the real one lacks, and can choose the wrong order."], "values": {"band_gap_eV": 0.0}, "structure": {"cell": {"a": 9.258, "b": 4.117, "c": 9.633, "beta": 108.52}, "sites": [["Rb", "2e", 0.1988, 0.25, 0.2391], ["Rh", "2e", 0.0803, 0.25, 0.5886], ["Np", "2e", 0.6773, 0.25, 0.1535], ["Se", "2e", 0.1171, 0.25, 0.8607], ["Se", "2e", 0.5419, 0.25, 0.8388], ["Se", "2e", 0.8043, 0.25, 0.4659]], "relaxed_in": "r²SCAN+rVV10", "starting_structure": "a calculated one from the Alexandria database"}, "ground_state": {"method": "r²SCAN+rVV10", "program": "dft", "energy_above_hull_meV_per_atom": 103, "band_gap_eV": 0.0, "band_gap_with_spin_orbit_eV": 0.0, "magnetic_order": "antiferromagnetic"}, "run_times": {"this_property": ["HSE06 single point with band energies, 2 runs (24 atoms, 18 k-points, bands at 6 k-points, spin-polarised): 66 to 67 min each on 32 vCPUs.", "PBEsol+U single point (24 atoms, 6 k-points, spin-polarised): 7.8 min on 16 vCPUs (Intel Xeon).", "PBEsol+U single point, 6 runs (24 atoms, 6 k-points, spin-polarised): 72 s to 4.0 min each on 4 vCPUs (Intel Xeon), summing to 20 min.", "PBEsol+U search for the lowest filling of the orbitals (24 atoms, 6 k-points, spin-polarised, light settings): 8.7 min on 16 vCPUs (Intel Xeon).", "HSE06 single point with band energies, with its SCF unconverged, 4 runs (24 atoms, 18 k-points, bands at 6 k-points, spin-polarised): 5.2 to 14 min each on 32 vCPUs (Intel Xeon), summing to 40 min.", "Together these used 99 vCPU-hours."]}}